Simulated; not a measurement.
{"formula": "ZnMnSnS4", "space_group": "Imma", "property": "altermagnetism and spin splitting", "method": {"name": "r²SCAN", "program": "dft", "known_error": "Its classing of a given order agreed with a second analysis for all 137 antiferromagnets in our tests, so it is as sure as the calculated order and structure."}, "notes": ["The values leave out spin–orbit coupling.", "The remaining notes are on the crystal's structure and ground state.", "r²SCAN can give a metal moments that are too large, or that the real one lacks, and can choose the wrong order."], "caution": "The crystal's structure or ground state is in some doubt; see the notes after the results.", "structure": {"cell": {"a": 7.331, "b": 7.509, "c": 10.415}, "sites": [["Zn", "4e", 0, 0.25, 0.6458], ["Mn", "4c", 0.25, 0.25, 0.25], ["Sn", "4a", 0, 0, 0], ["S", "8h", 0, 0.0158, 0.2421], ["S", "8i", 0.2454, 0.25, 0.0031]], "relaxed_in": "r²SCAN", "starting_structure": "a calculated one from the Alexandria database"}, "values": {"is_altermagnet": false, "largest_spin_moment_within_a_sphere_μB": 4.3, "best_other_order_less_best_altermagnet_meV_per_magnetic_atom": -7.6}, "ground_state": {"method": "r²SCAN", "program": "dft", "energy_above_hull_meV_per_atom": 41, "magnetic_order": "antiferromagnetic"}, "notes_on_the_results": {"notes": ["In the calculated order, spins are opposed in all of the Mn–Mn pairs at 3.67 Å. The real crystal's pattern can be another.", "It isn't an altermagnet, since a translation takes one spin's atoms to the other's, which makes the two spins' bands the same at every k-point. Of the orders that were searched, the best altermagnet lies 7.6 meV per Mn higher. That compares the best order of each sort on the structure and k-points of the search's rougher runs, and so leaves out what each gains by relaxing.", "The remaining notes are on the crystal's structure and ground state.", "The ground state's bands, in r²SCAN, touch or overlap only slightly, and that functional can close a real gap."]}}